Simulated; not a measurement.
{"formula": "Y3Te2", "space_group": "R-3m", "property": "orbital make-up of the electronic states", "method": {"name": "r²SCAN+rVV10, with Löwdin's projections of the states", "program": "our DFT code", "known_error": "In our tests on 61 crystals, our DFT code and VASP agreed within 0.05 eV on a centre and 1 point on a share nine times in ten, but another choice of orbitals often changes a share by 10 to 60% of itself, and typically moves a centre by 0.1 eV, or by 0.3 for an early metal's d and 0.7 for a metal's p."}, "notes": ["Our DFT code projects the states on free atoms' orbitals, made orthogonal by Löwdin's method, and our own script averages over energy, so counts and shares are approximate.", "A shell's centre is the mean energy of the middle 80% of its filled states, over all its element's atoms, and its marks are the means around their 10% and 90% points. Its count includes its share of the bonds, so a formally empty shell has one too.", "Energies are from the Fermi level, and states are counted down to −17 eV. A shell may have gaps between its marks, so its centre is a mean and needn't be a level. Weight in a distant band can pull a mark far out, and the centre too.", "Densities of states are of both spins, and are converged to about 5%, except beside narrow peaks and in dips. Those at the Fermi level are averaged over about 0.1 eV, so beside a steep edge they take in its tail.", "The rest of the states lies in shells that aren't named, such as most elements' outer s, or in no orbital, as between the atoms. Most metals' empty p shells aren't projected on, so their neighbours' counts and shares take in part of that weight.", "The d shell of Y is wide enough to take in part of the neighbours' states, so its weight in the filled states and at the Fermi level can be too high.", "These states are calculated without spin–orbit coupling, which would split Te 5p."], "caution": "The crystal's structure or ground state is in some doubt; see the notes after the results.", "values": {"filled_shells": {"Y 4d": {"electrons_per_atom": 2.1, "centre_eV": -2.26, "lower_mark_eV": null, "upper_mark_eV": -0.2}, "Te 5s": {"electrons_per_atom": 1.6, "centre_eV": -12.64, "lower_mark_eV": -13.0, "upper_mark_eV": -12.0}, "Te 5p": {"electrons_per_atom": 4.5, "centre_eV": -4.34, "lower_mark_eV": -5.6, "upper_mark_eV": -3.0}}, "states_at_the_fermi_level_per_eV_per_atom": 0.58, "mean_states_per_eV_per_atom_in_ranges_from_the_fermi_level": {"−1.5 to 0 eV": 0.57, "−0.3 to 0 eV": 0.67, "0 to 0.3 eV": 0.59, "0 to 1.5 eV": 0.8}, "shares_at_the_fermi_level_percent": {"Y 4d": 85, "Te 5p": 4, "the rest": 11}, "states_at_the_fermi_level_per_eV_per_atom_of_its_element": {"Y 4d": 0.82, "Te 5s": 0.003, "Te 5p": 0.064}}, "structure": {"cell": {"a": 4.103, "c": 31.622}, "sites": [["Y", "3a", 0, 0, 0], ["Y", "6c", 0, 0, 0.2097], ["Te", "6c", 0, 0, 0.3938]], "relaxed_in": "r²SCAN+rVV10", "starting_structure": "a calculated one from the Alexandria database"}, "ground_state": {"method": "r²SCAN+rVV10", "program": "our DFT code", "energy_above_hull_meV_per_atom": 74, "magnetic_order": "antiferromagnetic", "kind_of_order_is_decided_in_this_method": false}, "notes_on_the_results": {"notes": ["Part of Y 4d lies far down, among the s bands, which pull its lower mark down to −7.5 eV, so that isn't given as a value.", "Within 1.5 eV of the Fermi level the density of states, per eV and atom and averaged over about 0.1 eV, is highest (1.26) at the upper end of that range. Within 1.5 eV of the Fermi level it is lowest (0.30) at −1.05 eV.", "The remaining notes are on the crystal's structure and ground state.", "The crystal lies 74 meV per atom above another structure of this formula, one from Alexandria in space group Pnma.", "The magnetic order is undecided, since the lowest states are too close to rank with confidence. DFT often gives a metal weak moments that the real one lacks, so this one's may not be real."]}, "run_times": {"this_property": ["Our DFT code, r²SCAN+rVV10 single point with density of states (10 atoms, 10×10×10 k-mesh, 19×19×19 k-mesh for the density of states, spin-polarised): 5.5 min on 16 vCPUs (Intel Xeon)."]}}